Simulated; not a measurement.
{"formula": "CaVSiO5", "space_group": "C2/c", "property": "electric field gradients and quadrupole couplings", "method": {"name": "r²SCAN+U (U = 1 eV on V)", "program": "dft", "known_error": "In our tests on 74 crystals, none a known magnet or with a U, 83 quadrupole couplings lay typically 10% from the measured ones, but small ones can be far off, and in four salts with nearly degenerate d orbitals Fe's Mössbauer splittings were mostly 1.6 to 3 times too large."}, "notes": ["The gradients are for atoms at rest. Vzz is the tensor's principal value of largest size. A coupling is the size of eQVzz/h, for the isotope's tabulated quadrupole moment Q (Stone, IAEA, INDC(NDS)-0833, 2021). A site's number counts its element's sites in the structure's order.", "The gradients are those of the magnetic state, whose order, uneven filling of the orbitals or slight distortion can give a site a gradient or an asymmetry that the structure's symmetry forbids. Where it makes a site's atoms differ, the largest is given. An NQR line leaves out the hyperfine field of that order, which would split it.", "The remaining notes are on the crystal's structure and ground state.", "r²SCAN+U can choose the wrong magnetic order, or give one to a crystal that really has none.", "A U can give moments to a compound with one d electron that really has none, as it does the metal SrVO₃, and VO₂, whose ions really pair."], "caution": "Some of these results are doubtful; see the notes after them.", "values": {"sites": {"Ca": {"Vzz_1e21_V_per_m2": 4.94, "asymmetry": 0.15, "isotope": "43Ca", "quadrupole_coupling_size_MHz": 4.87, "highest_NQR_line_MHz": 1.04}, "V": {"Vzz_1e21_V_per_m2": 2.88, "asymmetry": 0.96, "Vzz_axis": "at 47° to its shortest bond (to O)", "isotope": "51V", "quadrupole_coupling_size_MHz": 3.62, "highest_NQR_line_MHz": 0.698}, "Si": {"Vzz_1e21_V_per_m2": -0.65, "asymmetry": 0.79}, "O1": {"Vzz_1e21_V_per_m2": 1.56, "asymmetry": 0.89, "isotope": "17O", "quadrupole_coupling_size_MHz": 0.967, "highest_NQR_line_MHz": 0.261}, "O2": {"Vzz_1e21_V_per_m2": 5.33, "asymmetry": 0.29, "isotope": "17O", "quadrupole_coupling_size_MHz": 3.3, "highest_NQR_line_MHz": 0.973}, "O3": {"Vzz_1e21_V_per_m2": 5.89, "asymmetry": 0.31, "isotope": "17O", "quadrupole_coupling_size_MHz": 3.64, "highest_NQR_line_MHz": 1.07}}}, "structure": {"cell": {"a": 6.534, "b": 8.67, "c": 6.91, "beta": 113.41}, "sites": [["Ca", "4e", 0, 0.3318, 0.25], ["V", "4a", 0, 0, 0], ["Si", "4e", 0, 0.6822, 0.25], ["O", "4e", 0, 0.0637, 0.25], ["O", "8f", 0.1037, 0.2111, 0.6155], ["O", "8f", 0.1854, 0.4346, 0.911]], "relaxed_in": "r²SCAN+U (U = 1 eV on V)", "starting_structure": "a calculated one from the Materials Project"}, "ground_state": {"method": "r²SCAN+U", "program": "dft", "energy_above_hull_meV_per_atom": 0, "magnetic_order": "antiferromagnetic", "kind_of_order_is_decided_in_this_method": false}, "notes_on_the_results": {"notes": ["By Löwdin's projections, V's d orbitals hold 3.09 electrons, and dxy + dx²−y² − (dxz + dyz)/2 − dz² is +0.24, with z along the axis of Vzz. These counts move charge from anions to cations, so they compare only between sites with like neighbours, and to about 0.03 electron. A positive imbalance makes Vzz more positive, but uneven p orbitals, which aren't counted, often outweigh it.", "Where the asymmetry is near 1, Vzz's sign and axis say little.", "The remaining notes are on the crystal's structure and ground state.", "The magnetic order is undecided, since the lowest states are too close to rank with confidence.", "The gap depends on the order: in r²SCAN+U and on the same k-points, another state, with a net moment of 1.0 μB per formula unit, has a gap that is 0.28 eV narrower.", "The electrons with a U may settle in several states, and this is the lowest that a search found in this cell."]}, "run_times": {"this_property": ["r²SCAN+U single point with electric field gradients (32 atoms, 120 k-points, spin-polarised): 22 s on 16 vCPUs (AMD EPYC).", "r²SCAN+U single point (32 atoms, 120 k-points, spin-polarised): 32 s on 16 vCPUs (AMD EPYC).", "Together these used 14 vCPU-minutes."]}}